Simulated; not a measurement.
{"formula": "K3La(BO3)2", "space_group": "Pnnm", "property": "electric field gradients and quadrupole couplings", "method": {"name": "r²SCAN", "program": "dft", "known_error": "In our tests on 74 crystals, 83 quadrupole couplings of various elements lay typically 10% from the measured ones, and within 25% four times in five, though small ones can be far off."}, "notes": ["The gradients are for atoms at rest. Vzz is the tensor's principal value of largest size. A coupling is the size of eQVzz/h, for the isotope's tabulated quadrupole moment Q (Stone, IAEA, INDC(NDS)-0833, 2021). A site's number counts its element's sites in the structure's order.", "The remaining notes are on the crystal's structure and ground state.", "The gap in r²SCAN is typically 20 to 30% too narrow, by our tests."], "structure": {"cell": {"a": 6.964, "b": 9.705, "c": 5.676}, "sites": [["K", "2a", 0, 0, 0], ["K", "4g", 0.2381, 0.3317, 0], ["La", "2d", 0, 0.5, 0.5], ["B", "4g", 0.2423, 0.6648, 0], ["O", "4g", 0.296, 0.8021, 0], ["O", "8h", 0.2147, 0.5962, 0.2109]], "relaxed_in": "r²SCAN", "starting_structure": "a guess, made by putting other elements into another crystal's structure, and relaxing or resizing it with learned potentials"}, "values": {"sites": {"K1": {"Vzz_1e21_V_per_m2": -2.5, "asymmetry": 0.38, "isotope": "39K", "quadrupole_coupling_size_MHz": 3.65, "highest_NQR_line_MHz": 1.87}, "K2": {"Vzz_1e21_V_per_m2": 5.06, "asymmetry": 0.06, "isotope": "39K", "quadrupole_coupling_size_MHz": 7.37, "highest_NQR_line_MHz": 3.69}, "La": {"Vzz_1e21_V_per_m2": -2.8, "asymmetry": 0.33, "isotope": "139La", "quadrupole_coupling_size_MHz": 14.0, "highest_NQR_line_MHz": 2.96}, "B": {"Vzz_1e21_V_per_m2": 2.67, "asymmetry": 0.0, "Vzz_axis": "at 90° to its shortest bond (to O)", "isotope": "11B", "quadrupole_coupling_size_MHz": 2.62, "highest_NQR_line_MHz": 1.31}, "O1": {"Vzz_1e21_V_per_m2": -5.73, "asymmetry": 0.58, "isotope": "17O", "quadrupole_coupling_size_MHz": 3.54, "highest_NQR_line_MHz": 1.01}, "O2": {"Vzz_1e21_V_per_m2": -5.9, "asymmetry": 0.59, "isotope": "17O", "quadrupole_coupling_size_MHz": 3.65, "highest_NQR_line_MHz": 1.03}}}, "ground_state": {"method": "r²SCAN", "program": "dft", "energy_above_hull_meV_per_atom": 0, "magnetic_order": "none"}, "notes_on_the_results": {"notes": ["Among the atoms of B, Vzz lies along 2 different directions.", "By Löwdin's projections, B's p orbital along the axis of Vzz holds 0.59 electrons, and the two across it 0.65 each on average. These counts move charge from anions to cations, so they compare only between sites with like neighbours, and to about 0.03 electron. In our tests an imbalance of under 0.2 electron followed the gradient poorly."]}, "run_times": {"this_property": ["r²SCAN single point with electric field gradients (24 atoms, 96 k-points): 34 s on 4 vCPUs (Intel Xeon).", "r²SCAN single point (24 atoms, 96 k-points): 69 s on 4 vCPUs (Intel Xeon).", "Together these used 6.9 vCPU-minutes."]}}